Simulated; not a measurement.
{"formula": "Nb12Bi3Sb", "space_group": "Pmmm", "property": "relaxed structure and formation energy", "method": {"name": "r²SCAN", "program": "dft", "known_error": "On compounds other than oxides and halides in our tests, it missed measured formation enthalpies by 0.06 eV per atom and volumes by 1.6% on average. Its competing phases and elements may have used any of our builds. Put on one zero, their energies agreed within 0.13 meV per atom in nine of ten, but about one magnetic run in fifty ended in another state."}, "notes": ["A learned potential took the relaxation's first steps, and DFT finished it. No distortion of lower symmetry was looked for, except any that an order of spins or orbitals brings, so the crystal may be unstable against one.", "The values with spin–orbit coupling rest on a further run, with no atom moved. All the others leave it out. In our tests on four compounds of Pb, formation energies lay 0.12 eV per atom below measured enthalpies on average without the coupling, and 0.03 below with it.", "The hull is built from a list of measured and predicted phases of these elements, in the same method. Most of those were relaxed by a learned potential and then loosely by DFT, which in a few left the potential's cell as it was.", "In our tests the cohesive energies of 22 transition metals missed by 0.4 eV per atom on average, and a compound carries its elements' errors in proportion.", "Without spin–orbit coupling, which lowers free atoms of Tl, Pb, Bi and Po, the cohesive energy is too high.", "The states at the Fermi level are averaged over about 0.1 eV.", "A label such as Nb1 counts that element's sites, in the structure's order.", "The formation energy is relative to bcc Nb, rhombohedral Bi and rhombohedral Sb.", "Our list of phases has no other structure of this formula, so none was compared."], "values": {"formation_energy_eV_per_atom": -0.125, "energy_above_hull_meV_per_atom": 1, "cohesive_energy_eV_per_atom": 5.54, "band_gap_eV": 0.0, "states_at_fermi_level_per_eV_per_atom": 0.32, "unenhanced_sommerfeld_coefficient_mJ_per_K2_per_mol_of_atoms": 0.75, "density_g_per_cm3": 10.19, "volume_Å3_per_atom": 18.99, "magnetic_order": "none", "formation_energy_with_spin_orbit_eV_per_atom": -0.097, "band_gap_with_spin_orbit_eV": 0.0, "states_at_fermi_level_with_spin_orbit_per_eV_per_atom": 0.31, "dimensions_of_bonding": 3, "is_polar": false, "nearest_neighbours_Å": {"Nb–Nb": 2.63, "Nb–Sb": 2.95, "Nb–Bi": 2.98}, "neighbours": {"Nb1 and Nb3": "10 Nb (2 at 2.66 to 2.68 and 8 at 3.27 to 3.30 Å) and 4 Bi at 2.98 to 2.99 Å", "Nb2 and Nb4": "10 Nb (2 at 2.63 to 2.70 and 8 at 3.24 to 3.27 Å), 2 Sb at 2.97 to 2.98 Å and 2 Bi at 2.99 Å", "Nb5": "10 Nb (2 at 2.65 to 2.69 and 8 at 3.24 to 3.30 Å), 1 Sb at 2.95 Å and 3 Bi (2 at 2.99 and 1 at 3.01 Å)", "Bi1 and Bi2": "12 Nb at 2.98 to 3.01 Å [icosahedron]", "Sb": "12 Nb (4 at 2.95, 4 at 2.97 and 4 at 2.98 Å) [icosahedron]"}, "lowest_mixture_of_other_formulas": [{"formula": "Nb3Bi", "space_group": "Pm-3n", "share_of_atoms": 0.75, "formation_energy_eV_per_atom": -0.047, "structure_is_from": "the Materials Project"}, {"formula": "Nb3Sb", "space_group": "Pm-3n", "share_of_atoms": 0.25, "formation_energy_eV_per_atom": -0.364, "structure_is_from": "the Materials Project"}], "energy_above_that_mixture_meV_per_atom": 1}, "structure": {"cell": {"a": 5.335, "b": 5.335, "c": 10.673}, "sites": [["Nb", "2m", 0, 0.2498, 0], ["Nb", "2n", 0, 0.2529, 0.5], ["Nb", "2s", 0.5, 0, 0.1253], ["Nb", "2s", 0.5, 0, 0.3767], ["Nb", "4x", 0.2518, 0.5, 0.2531], ["Bi", "1f", 0.5, 0.5, 0], ["Bi", "2q", 0, 0, 0.2503], ["Sb", "1h", 0.5, 0.5, 0.5]], "relaxed_in": "r²SCAN", "before_relaxation": {"source": "a guess, made by putting other elements into another crystal's structure, and relaxing or resizing it with learned potentials", "space_group": "Pmmm", "cell": {"a": 5.336, "b": 5.337, "c": 10.676}, "sites": [["Nb", "2m", 0, 0.2498, 0], ["Nb", "2n", 0, 0.2545, 0.5], ["Nb", "2s", 0.5, 0, 0.1254], ["Nb", "2s", 0.5, 0, 0.3774], ["Nb", "4x", 0.2521, 0.5, 0.2524], ["Bi", "1f", 0.5, 0.5, 0], ["Bi", "2q", 0, 0, 0.2513], ["Sb", "1h", 0.5, 0.5, 0.5]]}}, "notes_on_the_results": {"notes": ["The relaxed crystal is itself among the listed phases, one built by analogy with a form of Nb₁₂Sn₃Sb.", "No lower state came from starting with parallel spins."]}, "run_times": {"relaxation_and_ground_state": ["The learned potential PET-MAD, first guess at the structure, which DFT may not use (16 atoms): 13 s on 4 vCPUs (AMD EPYC).", "r²SCAN single point, 2 runs (16 atoms): 14 s (100 k-points, light settings) and 23 s (36 k-points, spin-polarised) on 4 vCPUs (AMD EPYC).", "r²SCAN single point, 3 runs (16 atoms): from 10 s (100 k-points, spin-polarised, light settings) to 14 s (294 k-points) on 16 vCPUs (AMD EPYC), summing to 37 s.", "r²SCAN relaxation (16 atoms, 144 k-points, 5 steps): 20 s on 16 vCPUs (Intel Xeon).", "r²SCAN single point with band energies (16 atoms, 144 k-points, bands at 152 k-points): 26 s on 16 vCPUs (AMD EPYC).", "r²SCAN single point with density of states (16 atoms, 64 k-points, 512-point k-mesh for the density of states): 15 s on 16 vCPUs (AMD EPYC).", "r²SCAN+SOC single point with density of states (16 atoms, 64 k-points, 512-point k-mesh for the density of states): 60 s on 16 vCPUs (AMD EPYC).", "Together these used 45 vCPU-minutes."]}}